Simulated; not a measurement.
{"formula": "Ca3Pd3Pt", "space_group": "Cmcm", "property": "orbital make-up of the electronic states", "method": {"name": "r²SCAN, with Löwdin's projections of the states", "program": "our DFT code", "known_error": "In our tests on 61 crystals, our DFT code and VASP agreed within 0.05 eV on a centre and 1 point on a share nine times in ten, but another choice of orbitals often changes a share by 10 to 60% of itself, and typically moves a centre by 0.1 eV, or by 0.3 for an early metal's d and 0.7 for a metal's p."}, "notes": ["Our DFT code projects the states on free atoms' orbitals, made orthogonal by Löwdin's method, and our own script averages over energy, so counts and shares are approximate.", "A shell's centre is the mean energy of the middle 80% of its filled states, over all its element's atoms, and its marks are the means around their 10% and 90% points. Its count includes its share of the bonds, so a formally empty shell has one too.", "Energies are from the Fermi level, and states are counted down to −12 eV. A shell may have gaps between its marks, so its centre is a mean and needn't be a level. Weight in a distant band can pull a mark far out, and the centre too.", "Densities of states are of both spins, and are converged to about 5%, except beside narrow peaks and in dips. Those at the Fermi level are averaged over about 0.1 eV, so beside a steep edge they take in its tail.", "The rest of the states lies in shells that aren't named, such as most elements' outer s, or in no orbital, as between the atoms. Most metals' empty p shells aren't projected on, so their neighbours' counts and shares take in part of that weight.", "The empty d shell of Ca is projected on for the shares, and not for the counts.", "The d shell of Ca is wide enough to take in part of the neighbours' states, so its weight at the Fermi level can be too high.", "These states are calculated without spin–orbit coupling, which would split Pt 5d."], "structure": {"cell": {"a": 4.436, "b": 10.133, "c": 13.568}, "sites": [["Ca", "4c", 0, 0.0048, 0.25], ["Ca", "8f", 0, 0.2882, 0.098], ["Pd", "4c", 0, 0.7207, 0.25], ["Pd", "8f", 0, 0.4238, 0.5897], ["Pt", "4a", 0, 0, 0]], "relaxed_in": "r²SCAN", "starting_structure": "a calculated one from the Alexandria database"}, "values": {"filled_shells": {"Pd 4d": {"electrons_per_atom": 9.6, "centre_eV": -2.9, "lower_mark_eV": -4.2, "upper_mark_eV": -1.4}, "Pt 5d": {"electrons_per_atom": 9.3, "centre_eV": -2.67, "lower_mark_eV": -4.3, "upper_mark_eV": -1.1}}, "states_at_the_fermi_level_per_eV_per_atom": 0.42, "mean_states_per_eV_per_atom_in_ranges_from_the_fermi_level": {"−1.5 to 0 eV": 0.67, "−0.3 to 0 eV": 0.41, "0 to 0.3 eV": 0.39, "0 to 1.5 eV": 0.46}, "shares_at_the_fermi_level_percent": {"Pd 4d": 24, "Ca 3d": 24, "Pt 5d": 13, "the rest": 39}, "states_at_the_fermi_level_per_eV_per_atom_of_its_element": {"Ca 3d": 0.23, "Pd 4d": 0.24, "Pt 5d": 0.39}}, "ground_state": {"method": "r²SCAN", "program": "our DFT code", "energy_above_hull_meV_per_atom": 72, "magnetic_order": "none"}, "notes_on_the_results": {"notes": ["Within 1.5 eV of the Fermi level the density of states, per eV and atom and averaged over about 0.1 eV, is highest (1.25) at −1.35 eV. Within 1.5 eV of the Fermi level it is lowest (0.32) at −0.60 eV."]}, "run_times": {"this_property": ["Our DFT code, r²SCAN single point with density of states, 2 runs (14 atoms, 243 k-points, 1,280-point k-mesh for the density of states): 44 to 82 s each on 16 vCPUs (Intel Xeon).", "Of these, the runs added for the analysis of the shells (methods run: r²SCAN) used 12 vCPU-minutes.", "Of these, the runs added for the analysis of the Fermi level (methods run: r²SCAN) used 22 vCPU-minutes.", "A calculation may also rest on runs that weren't added for it."]}}